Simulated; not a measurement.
{"step": "AlH3(N(CH3)3)* → AlH2(N(CH3)3)* + H*", "covered_by": "Cl*, 7 in the cell, or 6.8 a nm²", "face": "IrAl(110)", "about": "Part of a network of reactions for the thermal atomic layer deposition of IrAl on itself. The slab was cut from the crystal at rev-vdW-DF2's lattice (a = 3.006 Å), and is 6.5 Å thick, with its lowest 50% of atoms held and Al and Ir outermost. In rev-vdW-DF2 it had the lowest surface energy, by only 1 to 3%, of 8 endings of 5 low-index faces that aren't polar, each in its smallest cell, at chemical potentials midway between those of the film's equilibria with its two neighbouring solids. In rev-vdW-DF2's tests of this slab with Cl, CO and an adatom, a finer k-mesh than the energies' moved an energy of adsorption by up to 0.04 eV (2.2%), a wider cell (where the site was the same) by 0.02 eV (1.0%), and more held layers by 0.08 eV (4.1%), where the percentages are of those energies' mean size.", "method": "Plane-wave PAW DFT in our DFT code. rev-vdW-DF2 made the structures and vibrations, from starts that learned potentials proposed, and r²SCAN+rVV10, optB88-vdW and RPBE are single points on those structures. optB88-vdW is close kin to rev-vdW-DF2, so their agreement shows little. RPBE has no dispersion, so it binds large fragments too weakly, to the slab and to each other. A star marks what is adsorbed. Energies are electronic, with no zero-point energy unless they say so. PET-MAD ran with D3 dispersion. The slab is Al32Ir32, with its lowest 32 atoms held, in a cell of 1.02 nm² by 25 Å, with a dipole correction. Its k-mesh is 2×2 shifted for structures and 3×3 for energies, which are extrapolated from a Gaussian smearing of 0.2 eV. Each energy had a search for lower electronic states. rev-vdW-DF2's also tested for a magnet, and the other methods have spin only where it found one. In a bond or a structure the slab's atoms are marked (s) and the layer's (l), and z is from the slab's highest atom under the layer alone. Atoms count as bonded within 1.22 times the sum of their covalent radii plus 0.1 Å, and hollows of different stacking aren't told apart. Wavenumbers are with the slab held still, so by the reduced mass the stretch of a bond to one of its atoms is too low, by up to about half where that atom is much the lighter. The layer is held still too, so the stretch of a heavy atom's bond to one of its light atoms can be several times too low. The layer's copies are spectators, and whatever the equation names is added to them. Every structure has that same count, which stay whole on the slab but are arranged anew, and its energy is taken against the layer alone, as its own search arranged it, which needn't be the lowest way. What is added can squeeze the spectators into the rest of a small cell, which can cost more than on a wide face at this coverage. Only a metal atom that is added, bare or in a complex, may bond to spectators, and not if one of its ligands is their like. Any other bond to one counts as another species, and so as another step. Whether such a layer would form, or last at a process's temperature, isn't tested here. Each reactant and product is at its lowest found, in a cell of its own with the whole layer. But AlH3(N(CH3)3)* was sought by landing the free molecule, so a lower form may lie behind a barrier. A path may pass through such a form, and the values still count from the given one.", "the_layer_alone_in_rev-vdW-DF2": {"copies_by_their_bonds": {"Cl to 1 Al and 1 Ir": 4, "Cl to 2 Al and 1 Ir": 3}}, "search": "The learned potential PET-MAD began 18 scans and 40 guesses with the bonds half made, tried tops in 80 further arrangements of the spectators, and refined the lowest. DFT tried 1 of its lowest paths, and a lower one may exist. Moves between sites, of the spectators too, are taken to be faster than the step.", "known_errors": ["Against 15 barriers of small molecules on Ru, Rh, Ir and NiAl, derived from measurements (three are those of functionals that match molecular beams, one of them RPBE), the mean absolute error was 0.41 eV (46% of the mean size) in rev-vdW-DF2, 0.50 (55%) in r²SCAN+rVV10, 0.35 (39%) in optB88-vdW and 0.16 (18%) in RPBE. On average rev-vdW-DF2 put the 7 from the gas 0.56 eV (77%) too low, the 5 splittings on the surface 0.29 eV (31%) too low and the 3 recombinations 0.28 eV (22%) too high. In rev-vdW-DF2, 29 differences between them of over 0.2 eV (0.87 on average) were 58% off, and 86% had the right sign. So rev-vdW-DF2 missed our pass mark (0.2 eV and 25%, with differences under 50% off and 85% right in sign). RPBE met it. Trends between faces are barely tested. No measured case had a halogen, a precursor or a large ligand, or was on Mo or a silicide.", "In all 26 whole reactions that were checked against tabulated enthalpies (of metal halides, carbonyls and RuO₄), all four methods put the way from the gaseous precursor to the film too far uphill, by a mean 1.6 to 1.9 eV a molecule (47% to 57% of the mean size). Their spread doesn't show this error, and how it's shared among the steps is unknown.", "That check is of clean faces. Among spectators only two values were checked, water's binding among O on Ru and CO's barrier to burning among O on Rh (with 0.44 of a layer, against the measured 0.5), and the mean absolute error was 0.18 eV (20% of the mean size) in rev-vdW-DF2, 0.33 (37%) in r²SCAN+rVV10, 0.18 (21%) in optB88-vdW and 0.27 (30%) in RPBE. These are too few for a pass.", "A lower arrangement may exist. A fragment that is no step's reactant has seldom had such a start.", "Of 161 random states and tops on covered faces, a search twice as long from another seed found one lower by over 0.1 eV for 29 (18%), by 1.12 eV at most, and only a higher one for 25. It found one for 1 of the 2 that had none.", "In 14 random cases with no spin in the narrower cells, VASP's r²SCAN+rVV10 gave the saddles' heights over their two ends within 0.008 eV of this program's on average (1.0% of their mean size), and 0.04 eV at worst."], "outcome": "The top is a saddle that was converged on DFT's forces, with a negative curvature along its mode. DFT relaxations from its two sides gave the structures before and after it. Those could stop at 0.05 eV/Å, so either may be a shelf and no true minimum.", "top_above_the_reactants_eV": {"covered": {"rev-vdW-DF2": 0.06, "r²SCAN+rVV10": 0.08, "optB88-vdW": 0.08, "RPBE": 0.07, "range": "0.02 eV, of values near zero (0.02 eV without RPBE)"}, "clean": {"rev-vdW-DF2": 0.16, "r²SCAN+rVV10": 0.18, "optB88-vdW": 0.18, "RPBE": 0.15}}, "top_above_the_free_molecule_eV": {"covered": {"rev-vdW-DF2": -3.17, "r²SCAN+rVV10": -3.61, "optB88-vdW": -3.14, "RPBE": -1.8, "range": "1.81 eV, 62% of their mean size (0.47 eV without RPBE)", "signs": "agree"}, "clean": {"rev-vdW-DF2": -3.5, "r²SCAN+rVV10": -4.06, "optB88-vdW": -3.31, "RPBE": -2.6}}, "rise_of_the_top_from_the_clean_face_eV": {"rev-vdW-DF2": 0.33, "r²SCAN+rVV10": 0.45, "optB88-vdW": 0.17, "RPBE": 0.8, "range": "0.63 eV, 144% of their mean size (0.28 eV without RPBE)", "signs": "agree"}, "rates": {"about": "By transition-state theory, at kT/h over the highest in free energy of the top and the two sides, with no tunnelling, diffusion or count of equivalent paths. Where two fragments meet, a constant is per site, and is to be multiplied by both coverages. The adsorbate's atoms vibrate harmonically on a rigid slab, with imaginary modes and those under 50 cm⁻¹ raised to that, which understates the entropy of what is loosely bound. They leave out the layer's own vibrations and the entropy of its arrangements. The products apart have no energy here, so no rise to them is counted.", "°C": [200, 300, 400], "forward": {"rev-vdW-DF2_zero_point_change_to_the_top_eV": 0.0, "rev-vdW-DF2_prefactor_over_the_top_at_300_°C_per_s": "3.0e+12", "log10_rate_constant_per_s": {"rev-vdW-DF2": [11.8, 11.9, 12.0], "r²SCAN+rVV10": [11.6, 11.8, 11.9], "optB88-vdW": [11.6, 11.8, 11.9], "RPBE": [11.8, 11.9, 12.0], "range": [0.2, 0.1, 0.1], "range_without_RPBE": [0.2, 0.1, 0.1]}}, "from_the_gas": {"about": "Of an ideal gas that is trapped at every collision, and then either leaves or takes this step, on 15 sites a nm². It assumes a free way to where the path begins, which may be a ready hole in the layer, so the real chance may be orders of magnitude lower.", "collisions_per_site_and_s_at_10_Pa": [8600.0, 7800.0, 7200.0], "log10_chance_per_collision_if_the_way_in_is_free": {"rev-vdW-DF2": [0.0, 0.0, 0.0], "r²SCAN+rVV10": [0.0, 0.0, 0.0], "optB88-vdW": [0.0, 0.0, 0.0], "RPBE": [0.0, 0.0, 0.0], "range": [0.0, 0.0, 0.0], "range_without_RPBE": [0.0, 0.0, 0.0]}}}, "in_rev-vdW-DF2": {"apart": {"AlH3(N(CH3)3)*": "Al to 1 Al and 2 Ir; H to 1 Al; H to 1 Ir (×2)"}, "along_the_path": {"before": {"eV_against_the_top_on_the_structures_mesh": -0.06, "parting_Al1–H17_Å": 1.93, "bonded": "Al to 1 Al and 2 Ir; H to 1 Al; H to 1 Ir (×2)"}, "top": {"eV_against_the_top_on_the_structures_mesh": 0.0, "parting_Al1–H17_Å": 2.01, "bonded": "Al to 1 Al and 2 Ir; H to 1 Al; H to 1 Ir (×2); Al to a spectator's Cl"}, "after": {"eV_against_the_top_on_the_structures_mesh": -0.28, "parting_Al1–H17_Å": 3.11, "bonded": "Al to 2 Al and 1 Ir; H to 1 Al; H to 1 Ir (×2); Al to a spectator's Cl"}}, "at_the_top": {"bonds_to_the_slab_Å": {"Al1–Ir(s)": [2.46, 2.78], "Al1–Al(s)": [2.54], "H15–Al(s)": [1.8], "H16–Ir(s)": [1.65], "H17–Ir(s)": [1.65]}, "own_bonds_Å": {"Al1–N6": 2.02, "C2–N6": 1.5, "N6–C7": 1.5, "N6–C11": 1.5, "Al1–H15": 1.63, "Al1–H16": 1.95, "Al1–H17": 2.01}, "bader_charge_e": 0.86, "bader_charges_e": {"Al1": 2.24, "C2": 0.26, "N6": -1.16, "C7": 0.26, "C11": 0.26}, "work_function_eV": {"the_layer_alone": 5.52, "with_it": 4.04}, "wavenumbers_cm-1": "18 62 92 113 166 194 233 238 290 301 321 337 397 413 424 540 551 704 734 778 801 953 963 1036 1090 1091 1136 1214 1216 1228 1394 1398 1424 1434 1436 1441 1453 1457 1470 1698 1923 1964 2939 2944 2948 3023 3029 3031 3058 3061 3069", "to_the_nearest_spectators_Å": ["Al1–Cl(l) 2.77", "H15–Cl(l) 2.50", "H9–Cl(l) 2.50", "H14–Cl(l) 2.60"], "structure_Å": "Al1 0.00 0.00 1.63; C2 -0.48 0.91 4.32; H3 -1.46 0.42 4.24; H4 -0.17 0.98 5.37; H5 -0.53 1.91 3.87; N6 0.55 0.10 3.58; C7 1.87 0.78 3.76; H8 1.82 1.80 3.37; H9 2.65 0.22 3.22; H10 2.11 0.80 4.83; C11 0.63 -1.27 4.18; H12 -0.33 -1.79 4.04; H13 0.85 -1.17 5.25; H14 1.43 -1.83 3.69; H15 -1.11 1.18 1.45; H16 0.23 -1.86 1.11; H17 1.58 1.20 1.29; Al(s) -1.04 1.19 -0.35; Ir(s) -0.13 -1.36 -0.42; Ir(s) 1.64 1.06 -0.35; Cl(l) -2.37 -1.16 2.48; Cl(l) -0.65 3.62 1.73; Cl(l) 4.52 -0.42 1.70; Cl(l) 2.55 -2.97 1.63"}}, "doubts": ["The barrier to getting through the layer from the gas has no estimate here, and may be what limits this step.", "Some of these results are doubtful; see the notes after them."], "notes_on_the_results": {"doubts": ["On PET-MAD 12 of 56 starts of AlH3(N(CH3)3)* broke up, so it may split where it reaches the slab, as most of those starts put it in a ready hole in the layer. Its state is only the lowest that stayed whole.", "On PET-MAD 23 of 112 starts of AlH3(N(CH3)3)* on the clean face broke up, so it may split as it lands. Its state is only the lowest that stayed whole.", "On a rigid slab the saddle has no imaginary mode, so its lowest one is left out of the rates."]}, "run_times": ["a search for a fragment's layers with the learned potential PET-MAD (80 atoms): 2,032 s on 16 vCPUs (AMD EPYC).", "anneals by molecular dynamics, and relaxations with a learned potential, and not DFT (71 atoms): 90 s on one shared H100.", "relaxations with a learned potential, and not DFT (71 atoms): 3 s on one shared H100.", "rev-vdW-DF2 relaxation of a slab in our DFT code, 5 runs (71 atoms): 56 to 116 s each on 16 vCPUs (AMD EPYC, Intel Xeon).", "rev-vdW-DF2 single point on a slab in our DFT code, with a search for lower electronic states, 4 runs (71 to 88 atoms): 19 to 305 s each on 16 vCPUs (AMD EPYC, Intel Xeon).", "a search for a fragment's poses with the learned potential PET-MAD (81 atoms): 1,036 s on 16 vCPUs (Intel Xeon).", "a search for a step's saddles with the learned potential PET-MAD, 2 runs (81 to 88 atoms): 517 to 1,353 s each on 16 vCPUs (AMD EPYC, Intel Xeon).", "a search for a fragment's poses among spectators with the learned potential PET-MAD (88 atoms): 772 s on 16 vCPUs (AMD EPYC).", "rev-vdW-DF2 search for a saddle and its ends in our DFT code, with the learned potential PET-MAD choosing the steps (88 atoms): 330 s on 16 vCPUs (Intel Xeon).", "r²SCAN+rVV10 single point on a slab in our DFT code, with a search for lower electronic states, 2 runs (71 to 88 atoms): 95 to 112 s each on 16 vCPUs (AMD EPYC).", "optB88-vdW single point on a slab in our DFT code, with a search for lower electronic states, 2 runs (71 to 88 atoms): 34 to 57 s each on 16 vCPUs (AMD EPYC, Intel Xeon).", "RPBE single point on a slab in our DFT code, with a search for lower electronic states, 2 runs (71 to 88 atoms): 27 to 65 s each on 16 vCPUs (AMD EPYC, Intel Xeon).", "rev-vdW-DF2 force constants of an adsorbate by finite differences in our DFT code, 3 runs (88 atoms): 339 to 1,228 s each on 16 vCPUs (AMD EPYC, Intel Xeon)."]}